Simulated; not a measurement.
{"formula": "Sr2SnBiN", "space_group": "P4/mmm", "property": "plasma frequency and Fermi velocity", "method": {"name": "r²SCAN+rVV10", "program": "The DFT code and BoltzTraP2 26.3.1", "known_error": "In our tests on 28 metals, its plasma frequencies missed the measured ones by 13% in the median and were mostly too high, most of all in the magnets Fe and FeSn, at 1.7 and 2.6 times the measured."}, "notes": ["BoltzTraP2 interpolated the bands from 385 irreducible k-points. The sums over the Fermi surface are at 300 K, without spin–orbit coupling. The plasma frequency is Drude's, unscreened. All electrons are taken to have one mean free path λ, which isn't calculated. Correlations that make electrons heavier are left out."], "values": {"plasma_frequency_eV": 3.65, "rms_fermi_velocity_1e5_m_per_s": 7.41, "resistivity_times_mean_free_path_1e-16_ohm_m2": 28.4, "lowest_plasma_frequency_eV": 3.56, "highest_plasma_frequency_eV": 3.81, "resistivity_times_mean_free_path_along_best_axis_1e-16_ohm_m2": 28.1, "resistivity_times_mean_free_path_along_worst_axis_1e-16_ohm_m2": 28.9}, "structure": {"cell": {"a": 5.283, "c": 4.638}, "sites": [["Sr", "2e", 0, 0.5, 0.5], ["Sn", "1a", 0, 0, 0], ["Bi", "1c", 0.5, 0.5, 0], ["N", "1b", 0, 0, 0.5]], "relaxed_in": "r²SCAN+rVV10", "starting_structure": "a calculated one from the Alexandria database"}, "ground_state": {"method": "r²SCAN+rVV10", "program": "dft", "energy_above_hull_meV_per_atom": 99, "magnetic_order": "none"}, "notes_on_the_results": {"notes": ["The plasma frequency is 3.56 eV in the ab plane and 3.81 along c, with a root mean square of 3.65. On their own k-mesh, these sums have 0.24 states per eV and atom at the Fermi level.", "The resistivity times λ is 28.1 × 10⁻¹⁶ Ω m² in the ab plane and 28.9 along c, with a harmonic mean of 28.4."]}, "run_times": {"this_property": ["r²SCAN+rVV10 single point with band energies, 2 runs (5 atoms, 360 k-points): 15 s (bands at 70 k-points) and 19 s (bands at 164 k-points) on 4 vCPUs (Intel Xeon).", "r²SCAN+rVV10 single point with band energies, 3 runs (5 atoms, 360 k-points): from 6 s to 13 s (both of those: bands at 320 k-points) on 16 vCPUs, summing to 25 s.", "BoltzTraP2, band interpolation and Boltzmann transport, 3 runs (5 atoms, 3 bands): from 7 s (385 irreducible k-points) to 9 s (164 irreducible k-points) on 4 vCPUs (AMD EPYC), summing to 24 s.", "Together these used 11 vCPU-minutes."]}}